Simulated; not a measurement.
{"series": "elimination from an adsorbed fragment, as the site changes (reaction: SiH₂CH₃* + H* → SiH₂* + CH₄(g); crystal: Si; face: (001)-2×1; cover of the other sites: H)", "what_changes": "the site", "about": "These values are gathered from the members' own records, and the series may have further members that aren't given here. A pair of members is compared in the methods that have both. The methods disagree on it if two put it in opposite orders, each by more than any stated margin, and it's otherwise too close to tell if one is within that margin. Signs are counted likewise. A percentage is null where the mean size is within the margin. Agreement between methods doesn't show that they're right.", "quantities": [{"quantity": "the barrier from the lowest earlier minimum on the surface to the saddle, in eV", "methods_and_checks": ["Plane-wave PAW DFT on slabs in the DFT code, with no zero-point terms. A learned potential proposed the structures, r²SCAN+rVV10 converged them, and any other method is a single point on those. This sort of step hasn't been checked against measurements. Where 17 of our saddles' energies from the gas were set against experiments, mostly for small molecules on silicon and metals, r²SCAN+rVV10 was off by 0.38 eV on average (70% of their mean size), and too low in 16. On the same structures the error was 0.30 eV (55%) in rev-vdW-DF2, 0.28 eV (51%) in RPBE. RPBE has no dispersion term, so can put a state that dispersion binds, as it does a large adsorbed molecule, far too high. The methods' agreement is therefore also counted without it. A value “on a cluster” is a hybrid's on the slab, corrected to the named method on a cluster that is cut from it, and so isn't independent of that hybrid's."], "members": [{"member": "at neighbouring atoms of two dimers in one row (Si–SiH₂CH₃ and Si–H)", "note": "Its own record lists a doubt.", "r²SCAN+rVV10": 2.89, "CCSD(T) on a cluster": 3.13, "HSE06-D3(BJ)": 2.82, "rev-vdW-DF2": 2.73, "RPBE": 2.93, "ωB97M-V": 3.07}, {"member": "at the two atoms of one dimer (Si–SiH₂CH₃ and Si–H)", "note": "Its own record lists a doubt.", "r²SCAN+rVV10": 2.87, "CCSD(T) on a cluster": 3.1, "HSE06-D3(BJ)": 2.8, "rev-vdW-DF2": 2.7, "RPBE": 2.79, "ωB97M-V": 3.06}], "agreement": {"margin": 0.03, "all methods but CCSD(T) on a cluster and RPBE": {"on_each_member's_sign": {"agree": 2, "disagree": 0}, "on_each_pair's_order": {"agree": 0, "disagree": 0, "too_close_to_tell": 1}}, "all methods": {"on_each_member's_sign": {"agree": 2, "disagree": 0}, "on_each_pair's_order": {"agree": 0, "disagree": 0, "too_close_to_tell": 1}}, "HSE06-D3(BJ) against r²SCAN+rVV10": {"on_each_member's_sign": {"agree": 2, "disagree": 0}, "on_each_pair's_order": {"agree": 0, "disagree": 0, "too_close_to_tell": 1}, "mean_difference": -0.07, "mean_absolute_difference_as_percent_of_the_mean_size": 2.4, "mean_absolute_difference_in_changes_between_members_as_percent_of_their_mean_size": null}, "rev-vdW-DF2 against r²SCAN+rVV10": {"on_each_member's_sign": {"agree": 2, "disagree": 0}, "on_each_pair's_order": {"agree": 0, "disagree": 0, "too_close_to_tell": 1}, "mean_difference": -0.165, "mean_absolute_difference_as_percent_of_the_mean_size": 5.7, "mean_absolute_difference_in_changes_between_members_as_percent_of_their_mean_size": null}, "ωB97M-V against r²SCAN+rVV10": {"on_each_member's_sign": {"agree": 2, "disagree": 0}, "on_each_pair's_order": {"agree": 0, "disagree": 0, "too_close_to_tell": 1}, "mean_difference": 0.185, "mean_absolute_difference_as_percent_of_the_mean_size": 6.4, "mean_absolute_difference_in_changes_between_members_as_percent_of_their_mean_size": null}, "CCSD(T) on a cluster against r²SCAN+rVV10": {"on_each_member's_sign": {"agree": 2, "disagree": 0}, "on_each_pair's_order": {"agree": 0, "disagree": 0, "too_close_to_tell": 1}, "mean_difference": 0.235, "mean_absolute_difference_as_percent_of_the_mean_size": 8.2, "mean_absolute_difference_in_changes_between_members_as_percent_of_their_mean_size": null}, "RPBE against r²SCAN+rVV10": {"on_each_member's_sign": {"agree": 2, "disagree": 0}, "on_each_pair's_order": {"agree": 0, "disagree": 0, "too_close_to_tell": 1}, "mean_difference": -0.02, "mean_absolute_difference_as_percent_of_the_mean_size": 2.1, "mean_absolute_difference_in_changes_between_members_as_percent_of_their_mean_size": null}}}, {"quantity": "the largest rise on the whole way from the reactants to the products, any desorption included, in eV", "methods_and_checks": ["Plane-wave PAW DFT on slabs in the DFT code, with no zero-point terms. A learned potential proposed the structures, r²SCAN+rVV10 converged them, and any other method is a single point on those. This sort of step hasn't been checked against measurements. Where 17 of our saddles' energies from the gas were set against experiments, mostly for small molecules on silicon and metals, r²SCAN+rVV10 was off by 0.38 eV on average (70% of their mean size), and too low in 16. On the same structures the error was 0.30 eV (55%) in rev-vdW-DF2, 0.28 eV (51%) in RPBE. RPBE has no dispersion term, so can put a state that dispersion binds, as it does a large adsorbed molecule, far too high. The methods' agreement is therefore also counted without it. A value “on a cluster” is a hybrid's on the slab, corrected to the named method on a cluster that is cut from it, and so isn't independent of that hybrid's."], "members": [{"member": "at neighbouring atoms of two dimers in one row (Si–SiH₂CH₃ and Si–H)", "note": "Its own record lists a doubt.", "r²SCAN+rVV10": 2.89, "CCSD(T) on a cluster": 3.13, "HSE06-D3(BJ)": 2.82, "rev-vdW-DF2": 2.73, "RPBE": 2.93, "ωB97M-V": 3.07}, {"member": "at the two atoms of one dimer (Si–SiH₂CH₃ and Si–H)", "note": "Its own record lists a doubt.", "r²SCAN+rVV10": 2.87, "CCSD(T) on a cluster": 3.1, "HSE06-D3(BJ)": 2.8, "rev-vdW-DF2": 2.7, "RPBE": 2.79, "ωB97M-V": 3.06}], "agreement": {"margin": 0.03, "all methods but CCSD(T) on a cluster and RPBE": {"on_each_member's_sign": {"agree": 2, "disagree": 0}, "on_each_pair's_order": {"agree": 0, "disagree": 0, "too_close_to_tell": 1}}, "all methods": {"on_each_member's_sign": {"agree": 2, "disagree": 0}, "on_each_pair's_order": {"agree": 0, "disagree": 0, "too_close_to_tell": 1}}, "HSE06-D3(BJ) against r²SCAN+rVV10": {"on_each_member's_sign": {"agree": 2, "disagree": 0}, "on_each_pair's_order": {"agree": 0, "disagree": 0, "too_close_to_tell": 1}, "mean_difference": -0.07, "mean_absolute_difference_as_percent_of_the_mean_size": 2.4, "mean_absolute_difference_in_changes_between_members_as_percent_of_their_mean_size": null}, "rev-vdW-DF2 against r²SCAN+rVV10": {"on_each_member's_sign": {"agree": 2, "disagree": 0}, "on_each_pair's_order": {"agree": 0, "disagree": 0, "too_close_to_tell": 1}, "mean_difference": -0.165, "mean_absolute_difference_as_percent_of_the_mean_size": 5.7, "mean_absolute_difference_in_changes_between_members_as_percent_of_their_mean_size": null}, "ωB97M-V against r²SCAN+rVV10": {"on_each_member's_sign": {"agree": 2, "disagree": 0}, "on_each_pair's_order": {"agree": 0, "disagree": 0, "too_close_to_tell": 1}, "mean_difference": 0.185, "mean_absolute_difference_as_percent_of_the_mean_size": 6.4, "mean_absolute_difference_in_changes_between_members_as_percent_of_their_mean_size": null}, "CCSD(T) on a cluster against r²SCAN+rVV10": {"on_each_member's_sign": {"agree": 2, "disagree": 0}, "on_each_pair's_order": {"agree": 0, "disagree": 0, "too_close_to_tell": 1}, "mean_difference": 0.235, "mean_absolute_difference_as_percent_of_the_mean_size": 8.2, "mean_absolute_difference_in_changes_between_members_as_percent_of_their_mean_size": null}, "RPBE against r²SCAN+rVV10": {"on_each_member's_sign": {"agree": 2, "disagree": 0}, "on_each_pair's_order": {"agree": 0, "disagree": 0, "too_close_to_tell": 1}, "mean_difference": -0.02, "mean_absolute_difference_as_percent_of_the_mean_size": 2.1, "mean_absolute_difference_in_changes_between_members_as_percent_of_their_mean_size": null}}}, {"quantity": "the reaction energy, in eV", "methods_and_checks": ["Plane-wave PAW DFT on slabs in the DFT code, with no zero-point terms. A learned potential proposed the structures, r²SCAN+rVV10 converged them, and any other method is a single point on those. This sort of step hasn't been checked against measurements. Where 17 of our saddles' energies from the gas were set against experiments, mostly for small molecules on silicon and metals, r²SCAN+rVV10 was off by 0.38 eV on average (70% of their mean size), and too low in 16. On the same structures the error was 0.30 eV (55%) in rev-vdW-DF2, 0.28 eV (51%) in RPBE. RPBE has no dispersion term, so can put a state that dispersion binds, as it does a large adsorbed molecule, far too high. The methods' agreement is therefore also counted without it. A value “on a cluster” is a hybrid's on the slab, corrected to the named method on a cluster that is cut from it, and so isn't independent of that hybrid's."], "members": [{"member": "at neighbouring atoms of two dimers in one row (Si–SiH₂CH₃ and Si–H)", "note": "Its own record lists a doubt.", "r²SCAN+rVV10": 1.01, "HSE06-D3(BJ)": 1.02, "rev-vdW-DF2": 0.91, "RPBE": 0.67, "ωB97M-V": 1.16}, {"member": "at the two atoms of one dimer (Si–SiH₂CH₃ and Si–H)", "note": "Its own record lists a doubt.", "r²SCAN+rVV10": 1.11, "HSE06-D3(BJ)": 1.16, "rev-vdW-DF2": 1.07, "RPBE": 0.82, "ωB97M-V": 1.29}], "agreement": {"margin": 0.03, "all methods but RPBE": {"on_each_member's_sign": {"agree": 2, "disagree": 0}, "on_each_pair's_order": {"agree": 1, "disagree": 0}}, "all methods": {"on_each_member's_sign": {"agree": 2, "disagree": 0}, "on_each_pair's_order": {"agree": 1, "disagree": 0}}, "HSE06-D3(BJ) against r²SCAN+rVV10": {"on_each_member's_sign": {"agree": 2, "disagree": 0}, "on_each_pair's_order": {"agree": 1, "disagree": 0}, "mean_difference": 0.03, "mean_absolute_difference_as_percent_of_the_mean_size": 2.8, "mean_absolute_difference_in_changes_between_members_as_percent_of_their_mean_size": 40.0}, "rev-vdW-DF2 against r²SCAN+rVV10": {"on_each_member's_sign": {"agree": 2, "disagree": 0}, "on_each_pair's_order": {"agree": 1, "disagree": 0}, "mean_difference": -0.07, "mean_absolute_difference_as_percent_of_the_mean_size": 6.6, "mean_absolute_difference_in_changes_between_members_as_percent_of_their_mean_size": 60.0}, "ωB97M-V against r²SCAN+rVV10": {"on_each_member's_sign": {"agree": 2, "disagree": 0}, "on_each_pair's_order": {"agree": 1, "disagree": 0}, "mean_difference": 0.165, "mean_absolute_difference_as_percent_of_the_mean_size": 15.6, "mean_absolute_difference_in_changes_between_members_as_percent_of_their_mean_size": 30.0}, "RPBE against r²SCAN+rVV10": {"on_each_member's_sign": {"agree": 2, "disagree": 0}, "on_each_pair's_order": {"agree": 1, "disagree": 0}, "mean_difference": -0.315, "mean_absolute_difference_as_percent_of_the_mean_size": 29.7, "mean_absolute_difference_in_changes_between_members_as_percent_of_their_mean_size": 50.0}}}]}